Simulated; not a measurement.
{"formula": "CaHfTi2O7", "space_group": "P-1", "property": "point defect", "of": {"defect": "O vacancy", "site": ["O", "2i", 0.0666, 0.2226, 0.7858]}, "method": {"name": "r²SCAN supercell at one k-point, searched from several starting structures in PBEsol, corrected for its size, and set against HSE06's band edges", "program": "VASP 6.6.1, with our DFT code for the band edges and the permittivity, and pydefect 0.10.1 for the correction", "known_error": "Seven anion vacancies' levels were 0.6 eV from measured ones on average; formation energies were 0.5 eV off for Schottky and Frenkel pairs, nearly all in halides, and a like calculation of neutral oxygen vacancies was 0.8 eV off."}, "notes": ["The remaining notes are on the crystal's structure and ground state.", "In a wide-gap oxide of Ti, V, Nb, Ta, Mo or W, the gap in r²SCAN is typically 0 to 15% below the measured edge of absorption, by our tests."], "caution": "Some of these results are doubtful; see the notes after them.", "values": {"host_band_gap_eV": 4.63, "stable_charges": [2, 1, 0], "further_charges_may_be_stable": true, "transition_levels": [{"charges": "+2/+1", "above_valence_band_eV": 3.72, "below_conduction_band_eV": 0.91}, {"charges": "+1/0", "above_valence_band_eV": 4.44, "below_conduction_band_eV": 0.19}], "formation_energy_with_fermi_level_at_valence_band_top_eV": {"+2": -7.09, "+1": -3.37, "0": 1.08}, "formation_energy_with_fermi_level_in_mid_gap_eV": -2.46, "growth_for_these_energies": {"favours_the_defect": "most", "chemical_potentials_from_elements_at_0_K_eV": {"O": -4.33}, "in_equilibrium_with": ["solid HfO₂ from the Materials Project", "solid Ti₂O₃ from the Materials Project", "solid CaTiO₃ from the Materials Project"]}, "opposite_growth": {"chemical_potentials_from_elements_at_0_K_eV": {"O": -1.1}, "in_equilibrium_with": ["O₂ gas at 1000 K and 1 bar"], "adds_to_formation_energy_eV": 3.23}, "unpaired_electrons": {"+2": 0, "+1": 1, "0": 0}, "capture_of_a_carrier": {"charge_before": 1, "captures": "hole", "zero_phonon_line_eV": 3.72, "relaxation_energy_eV": 0.47, "mean_phonon_energy_meV": 78, "huang_rhys_factor": 6.0, "classical_barrier_to_nonradiative_capture_eV": 5.68, "emission_peak_if_radiative_eV": 3.25, "emission_width_at_300_K_eV": 0.47}}, "structure": {"cell": {"a": 7.188, "b": 7.216, "c": 11.335, "alpha": 81.03, "beta": 80.87, "gamma": 60.64}, "sites": [["Ca", "2i", 0.0002, 0.2451, 0.0095], ["Ca", "2i", 0.2527, 0.4995, 0.4998], ["Hf", "2i", 0.2544, 0.9989, 0.4756], ["Hf", "2i", 0.4993, 0.7551, 0.9739], ["Ti", "2i", 0.0838, 0.4774, 0.2531], ["Ti", "2i", 0.1272, 0.8768, 0.2454], ["Ti", "2i", 0.3589, 0.6341, 0.7475], ["Ti", "2i", 0.374, 0.1287, 0.7515], ["O", "2i", 0.0381, 0.882, 0.4178], ["O", "2i", 0.0666, 0.2226, 0.7858], ["O", "2i", 0.0775, 0.838, 0.7825], ["O", "2i", 0.1111, 0.3256, 0.4015], ["O", "2i", 0.1655, 0.3927, 0.1032], ["O", "2i", 0.2111, 0.8764, 0.0706], ["O", "2i", 0.2444, 0.4458, 0.7219], ["O", "2i", 0.2991, 0.5553, 0.2784], ["O", "2i", 0.3397, 0.9248, 0.2933], ["O", "2i", 0.3774, 0.1166, 0.5823], ["O", "2i", 0.3798, 0.705, 0.5734], ["O", "2i", 0.3808, 0.1247, 0.9207], ["O", "2i", 0.3841, 0.5344, 0.9163], ["O", "2i", 0.4438, 0.8353, 0.792]], "relaxed_in": "r²SCAN", "starting_structure": "a guess, made by putting other elements into another crystal's structure, and relaxing or resizing it with learned potentials"}, "ground_state": {"method": "r²SCAN", "program": "our DFT code", "energy_above_hull_meV_per_atom": 0, "magnetic_order": "none"}, "notes_on_the_results": {"notes": ["Charges from +2 to 0 were calculated, in a supercell of 132 atoms whose images lie 12.4 Å apart. There, at one mean-value k-point, away from Γ, VASP relaxed nine defect structures with PBEsol, and then, with r²SCAN, the best at each charge that the defect held. A relaxation stops, often at its first step in the second functional, once it is predicted to gain under 4 meV more in the first or 8 meV in the second, and that gain is counted. One that runs out of steps may have up to 50 meV left. The size correction (after Kumagai and Oba) uses a static permittivity of 37 to 56 by axis. Of three sites it is on the one that is lowest at a charge of +2, by 0.34 and 0.89 eV in PBEsol. Its other charges were started only there, and on another site its levels may differ. Of the 14 sites that O has, only three were calculated.", "Aligned by the mean electrostatic potential, HSE06's valence-band top lies 0.68 eV below r²SCAN's, and its conduction-band bottom 0.56 eV above r²SCAN's, whose gap is 3.39 eV with the supercell's settings. These values leave out spin–orbit coupling, which hardly changes the ground state's gap. Unless it is said below, a deep level stays put while those edges move, so its depth changes by that edge's shift.", "At a charge of +2, one O atom nearby moves 2.3 Å, into the empty site (so that the vacancy is then on that atom's site), and then has 3 Ti at 1.96 to 2.05 Å. At a charge of +1, with one unpaired electron and 55% of the atoms' spin on three Ti, one O atom nearby moves 2.2 Å, into the empty site (so that the vacancy is then on that atom's site), and then has 3 Ti at 1.94 to 2.05 Å. At a charge of 0, its 3 nearest Ti (at first 1.90 to 1.96 Å away) move about 0.05 Å inwards.", "At a charge of +1 the defect can capture a hole from the valence-band top, which frees 3.72 eV. The atoms then move, by 0.9 amu^½ Å in mass-weighted distance, and give 0.47 eV to phonons, so the emission peaks at 3.25 eV. Of that relaxation, 0.28 eV is the correction for the cell's size, mostly for the ions' polarisation beyond it. The motion and its forces are only those within the cell. By the forces that set off that motion, the phonons' mean energy is 78 meV, and so the Huang–Rhys factor is 6.0. That makes the band 0.45 eV wide at half its height in the cold, and 0.47 eV at 300 K. The two states' parabolas cross 5.7 eV up, which is the classical barrier to capture without light. Any error in HSE06's gap passes into these energies. Stiff modes rule the phonons' mean energy, so the Huang–Rhys factor is a lower bound. The hole is taken from its band's edge, though by this method it first traps itself in this crystal, by 0.81 eV, which would lower the zero-phonon line by as much. In our tests in GaN, this method's emission peaks were 0.15 to 0.9 eV too low.", "No run was made at a negative charge, since the search stops where PBEsol shows no level of the defect's own for more electrons, so such a state isn't ruled out.", "O₂ is taken as no richer than at 1000 K and 1 bar, and all else is at 0 K. With the Fermi level less than 3.54 eV above the valence-band top its energy is below zero, so it would form until it had pushed the Fermi level back.", "The level (+1/0) lies inside r²SCAN's own conduction band, and would leave the gap if it moved with that edge to HSE06's. At a charge of +2 and +1 the vacancy has moved from the site that is named to a neighbouring one, which may be of another kind. Only the nearest neighbours are listed, so longer bonds may be left out. In such a compound of Ti, HSE06's gap may be too wide as well as too narrow, and the levels' depths err with it. The edges' error also passes into the formation energies of charged states, and of those with a shallow or localised carrier."]}, "run_times": {"this_property": ["Our DFT code, r²SCAN single point (44 atoms, 24 k-points): 7 s on 16 vCPUs (AMD EPYC).", "Our DFT code, HSE06 single point with band energies (44 atoms, 12 k-points, bands at 5 k-points): 4.2 min on 16 vCPUs (AMD EPYC).", "Our DFT code, r²SCAN single point with band energies (44 atoms, 48 k-points, bands at 4 k-points): 13 s on 16 vCPUs (AMD EPYC).", "Our DFT code, r²SCAN DFPT Γ-point phonons, permittivity and Born charges with their ground state (44 atoms, 24 k-points, further k-points of its own for the field's response): 12 min on 16 vCPUs (Intel Xeon).", "pydefect, finite-size charge corrections, 10 runs: 2 s each on 4 vCPUs (Intel Xeon), summing to 20 s.", "Its runs, timed or not, include those on the perfect crystal, and any on an element, but not those behind its hull of competing phases."]}}